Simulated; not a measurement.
{"formula": "W3MoTe2Se6", "space_group": "P-6m2", "property": "refractive index and optical absorption", "method": {"name": "r²SCAN+rVV10 by independent particles, moved to HSE06's gap, without excitons, local fields, phonons or spin–orbit coupling", "program": "dft", "known_error": "In our tests on 54 crystals with direct gaps over 1.2 eV, it missed the refractive index measured below the gap by 3% on average, while Abbe numbers were about a quarter too high, and absorption near the edge was often only half the measured."}, "notes": ["Local fields would lower the index and the absorption most for light polarised perpendicular to its layers. In our tests on four layered semiconductors, that index less the one within the layers was 0.2 to 0.6 too high, so a large birefringence may be half the real one, and a small one many times too small or of the wrong sign. If p, d or f levels of W and Te form a band edge, spin–orbit coupling mixes them, which can brighten a weak or forbidden transition, though not one that parity forbids, and can shrink the spread between polarisations.", "The onsets share the error of HSE06's gap. In our tests on 150 semiconductors to which it gave 1 to 4 eV, HSE06 missed the measured gap by 0.3 eV on average, and was up to about 1 eV too narrow in ionic ones.", "The remaining notes are on the crystal's structure and ground state.", "Without spin–orbit coupling, a narrow gap in r²SCAN+rVV10 of a compound of Sb, Te, Hg or Tl can be too wide as well as too narrow."], "caution": "Some of these results are doubtful; see the notes after them.", "structure": {"cell": {"a": 3.354, "c": 26.874}, "sites": [["W", "1a", 0, 0, 0], ["W", "2h", "1/3", "2/3", 0.2429], ["Mo", "1b", 0, 0, 0.5], ["Te", "2h", "1/3", "2/3", 0.4305], ["Se", "2g", 0, 0, 0.1816], ["Se", "2g", 0, 0, 0.3042], ["Se", "2h", "1/3", "2/3", 0.0613]], "relaxed_in": "r²SCAN+rVV10", "starting_structure": "a calculated one from the Alexandria database"}, "values": {"refractive_index_at_long_wavelengths": 3.61, "electronic_permittivity": 13.0, "refractive_index_at_589_nm": 4.14, "refractive_index_at_589_nm_by_polarisation": {"across c": 4.47, "along c": 3.46}, "birefringence_at_long_wavelengths": 0.745, "birefringence_at_589_nm": 1.014, "abbe_number": null, "onset_of_direct_absorption_at_1_per_μm_eV": 1.6, "onset_above_band_gap_eV": 0.47, "onset_of_direct_absorption_at_10_per_μm_eV": 1.82, "direct_absorption_at_589_nm_per_μm": 20, "efficiency_of_an_ideal_solar_cell_0.5_μm_thick_by_direct_absorption_percent": 20.1}, "ground_state": {"method": "r²SCAN+rVV10", "program": "dft", "energy_above_hull_meV_per_atom": 26, "magnetic_order": "none"}, "notes_on_the_results": {"notes": ["Every transition is moved up by 0.32 eV, which makes the least direct gap 1.34 eV, as in HSE06. The band gap in HSE06 is 1.12 eV, and without phonons nothing is absorbed between the two.", "The transition across r²SCAN+rVV10's least direct gap, at K, is weak: its Kane energy 2|p|²/m is 0.06 eV, as a mean over polarisations (0.10 across c and 0.00 along c). That is summed over the 3 transitions within about 0.03 eV of the lowest. The first transition at that point whose mean Kane energy is 1 eV or more lies 0.44 eV higher.", "Some polarisation reaches 1 per μm at 1.59 eV, and at 1.84 eV all of them do, a spread of 0.25 eV. By axis, it is first reached at 1.59 eV across c and 1.84 eV along c.", "Up to 8 eV, the mean ε₂, smoothed, has peaks of 8.1 at 2.2 eV, 15 at 3.5 eV and 15 at 4.9 eV.", "Light of 589 nm lies above the direct gap, so the index there is the real part of a complex one, which we haven't tested and which can change fast with the wavelength. The mean index doesn't rise from 656 nm to 486, where it is 4.47 and 4.09, so it has no Abbe number.", "Sunlight (AM1.5G) offers 43.8 mA/cm² above the band gap of 1.12 eV, of which a film 500 nm thick on a mirror, with no reflection at its front, absorbs 26.8 by direct transitions. With only the radiative loss of a perfect absorber with that gap, a film's efficiency would be 20.1%.", "Spin–orbit coupling, which is left out, narrows the least direct gap by 0.19 eV, and may move the onsets by as much.", "The remaining notes are on the crystal's structure and ground state.", "Learned potentials relaxed some other structures of this formula and put them higher, and DFT didn't calculate them, so one may still be lower."]}, "run_times": {"this_property": ["HSE06 single point with band energies (12 atoms, 64 k-points, bands at 7 k-points): 73 s on 16 vCPUs (AMD EPYC).", "HSE06 single point (12 atoms, 64 k-points): 54 s on 16 vCPUs (AMD EPYC).", "r²SCAN+rVV10 single point with independent-particle optics, 2 runs (12 atoms, 242 k-points): 75 s (1 k-point for the optics, 38 empty bands) and 17 min (70 empty bands) on 4 vCPUs (AMD EPYC).", "Together these used 1.8 vCPU-hours."]}}